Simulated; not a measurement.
{"formula": "BaNiCuP2", "space_group": "I-4m2", "property": "Bader charges", "method": {"name": "r²SCAN, with Bader's analysis of the density", "program": "our DFT code", "known_error": "In our tests on over 100 crystals, our DFT code's and VASP's mean charges of an element differed by 0.01 e in the median, and by about 0.3 e at most, in perchlorates, where our DFT code's match a calculation with all the electrons."}, "notes": ["A Bader charge is not an oxidation state: in a salt it's usually smaller, and in an alloy it also counts how the atoms share the space.", "Our own script averages the atoms' charges, and gives any maximum of the density on a bond between two like atoms of a non-metal or metalloid to those atoms.", "Electrons between the atoms, as in an electride, count as an atom's unless the density has a maximum there."], "structure": {"cell": {"a": 3.976, "c": 11.908}, "sites": [["Ba", "2a", 0, 0, 0], ["Ni", "2c", 0, 0.5, 0.25], ["Cu", "2d", 0, 0.5, 0.75], ["P", "4e", 0, 0, 0.3443]], "relaxed_in": "r²SCAN", "starting_structure": "a calculated one from the Alexandria database"}, "values": {"mean_charges_e": {"Ba": 1.32, "Ni": 0.15, "Cu": 0.24, "P": -0.86}, "mean_basin_volumes_Å3": {"Ba": 25.2, "Ni": 12.8, "Cu": 12.3, "P": 21.9}}, "ground_state": {"method": "r²SCAN", "program": "our DFT code", "energy_above_hull_meV_per_atom": 35, "magnetic_order": "none"}, "run_times": {"this_property": ["Our DFT code, r²SCAN single point with Bader charges (5 atoms, 972 k-points): 21 s on 4 vCPUs (AMD EPYC)."]}}